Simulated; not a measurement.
{"formula": "Gd2SiBr2", "space_group": "P-3m1", "property": "refractive index and optical absorption", "method": {"name": "r²SCAN+rVV10 by independent particles, moved to HSE06's gap, without excitons, local fields, phonons or spin–orbit coupling", "program": "dft", "known_error": "We have no test on magnets, and in our tests on 54 other crystals with direct gaps over 1.2 eV, it missed the refractive index measured below the gap by 3% on average."}, "notes": ["The remaining notes are on the crystal's structure and ground state.", "r²SCAN+rVV10 can choose the wrong magnetic order, or give one to a crystal that really has none."], "caution": "Some of these results are doubtful; see the notes after them.", "structure": {"cell": {"a": 4.147, "c": 9.848}, "sites": [["Gd", "2d", "1/3", "2/3", 0.1642], ["Si", "1a", 0, 0, 0], ["Br", "2d", "1/3", "2/3", 0.6574]], "relaxed_in": "r²SCAN+rVV10", "starting_structure": "a calculated one from the Alexandria database"}, "values": {"refractive_index_at_long_wavelengths": 3.73, "electronic_permittivity": 13.9, "refractive_index_at_589_nm": 2.33, "refractive_index_at_589_nm_by_polarisation": {"across c": 1.71, "along c": 3.31}, "birefringence_at_long_wavelengths": 1.421, "birefringence_at_589_nm": 1.678, "abbe_number": null, "onset_of_direct_absorption_at_1_per_μm_eV": 0.66, "onset_above_band_gap_eV": 0.3, "onset_of_direct_absorption_at_10_per_μm_eV": 0.75, "direct_absorption_at_589_nm_per_μm": 19, "efficiency_of_an_ideal_solar_cell_0.5_μm_thick_by_direct_absorption_percent": 6.8}, "ground_state": {"method": "r²SCAN+rVV10", "program": "dft", "energy_above_hull_meV_per_atom": 0, "magnetic_order": "antiferromagnetic"}, "notes_on_the_results": {"notes": ["Every transition is moved up by 0.17 eV, which makes the least direct gap 0.37 eV, as in HSE06. That is also its band gap, to within 0.02 eV.", "The transition across r²SCAN+rVV10's least direct gap is forbidden or nearly so: its Kane energy 2|p|²/m is under 0.01 eV. The first transition at that point whose mean Kane energy is 1 eV or more lies 0.30 eV higher.", "Some polarisation reaches 1 per μm at 0.64 eV, and at 1.26 eV all of them do, a spread of 0.63 eV. By axis, it is first reached at 0.65 eV across c and 1.26 eV along c.", "Up to 7 eV, the mean ε₂, smoothed by 0.1 eV, has peaks of 16 at 0.9 eV, 6.2 at 5.0 eV and 4.8 at 5.8 eV.", "Light of 589 nm lies above the direct gap, so the index there is the real part of a complex one, which we haven't tested and which can change fast with the wavelength. The mean index doesn't rise from 656 nm to 486, where it is 2.16 and 1.97, so it has no Abbe number.", "Sunlight (AM1.5G) offers 67.6 mA/cm² above the band gap of 0.35 eV, of which a film 500 nm thick on a mirror, with no reflection at its front, absorbs 62.6. With only the radiative loss of a perfect absorber with that gap, a film's efficiency would be 6.8%.", "In a magnet one shift for all transitions is crude, and those within an ion's own shell, which colour many such crystals, are missing. Its magnetic order, with its orbitals, has less symmetry than the given structure, and so adds to any difference between polarisations. Domains, or warmth, would average that part out. Local fields would lower the index and the absorption most for light polarised perpendicular to its layers. In our tests on four layered semiconductors, that index less the one within the layers was 0.2 to 0.6 too high, so a large birefringence may be half the real one, and a small one many times too small or of the wrong sign. r²SCAN+rVV10 misplaces the f levels of Gd, so the transitions from or to them are unreliable.", "The order of its spins splits polarisations that the given structure makes alike, so the spread of the onsets is unsure, and the birefringence may owe something to that order.", "Where absorption is strong near so narrow a direct gap, a small error in that gap changes the index greatly, even at long wavelengths. So the index, the permittivity and any birefringence may be far off.", "The onsets share the error of HSE06's gap. In our tests on 27 semiconductors to which it gave under 1 eV, HSE06 missed the measured gap by 0.2 eV on average.", "The remaining notes are on the crystal's structure and ground state.", "In r²SCAN+rVV10, a gap as narrow as this crystal's is often half the real one, or less."]}, "run_times": {"this_property": ["HSE06 single point with band energies, 4 runs (10 atoms, 30 k-points, spin-polarised): from 28 s (bands at 9 k-points) to 55 s (bands at 7 k-points) on 16 vCPUs, summing to 2.6 min.", "PBEsol+U single point, 2 runs (10 atoms, 8 k-points, spin-polarised): 5 to 11 s each on 4 vCPUs (Intel Xeon).", "PBEsol+U search for the lowest filling of the orbitals (10 atoms, 8 k-points, spin-polarised, light settings): 45 s on 4 vCPUs (Intel Xeon).", "r²SCAN+rVV10 single point with independent-particle optics (10 atoms, 288 k-points, 154 bands, k·p interpolation between the k-points, spin-polarised): 1.7 min on 16 vCPUs (Intel Xeon).", "r²SCAN+rVV10 single point with independent-particle optics (10 atoms, 288 k-points, 1 k-point for the optics, 62 empty bands, spin-polarised): 74 s on 16 vCPUs (Intel Xeon).", "Together these used 93 vCPU-minutes."]}}